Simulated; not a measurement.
{"formula": "Li3Y2ScTe6", "space_group": "C2/m", "property": "orbital make-up of the electronic states", "method": {"name": "r²SCAN+rVV10, with Löwdin's projections of the states", "program": "our DFT code", "known_error": "In our tests on 61 crystals, our DFT code and VASP agreed within 0.05 eV on a centre and 1 point on a share nine times in ten, but another choice of orbitals often changes a share by 10 to 60% of itself, and typically moves a centre by 0.1 eV, or by 0.3 for an early metal's d and 0.7 for a metal's p."}, "notes": ["Our DFT code projects the states on free atoms' orbitals, made orthogonal by Löwdin's method, and our own script averages over energy, so counts and shares are approximate.", "A shell's centre is the mean energy of the middle 80% of its filled states, over all its element's atoms, and its marks are the means around their 10% and 90% points. Its count includes its share of the bonds, so a formally empty shell has one too.", "Energies are from the valence-band top, and states are counted down to −17 eV. A shell may have gaps between its marks, so its centre is a mean and needn't be a level. Weight in a distant band can pull a mark far out, and the centre too.", "The shares of the highest filled and the lowest empty state are means over any states that are degenerate with them. Those within 0.3 eV can differ, since a flatter band nearby can outweigh that state.", "The rest of the states lies in shells that aren't named, such as most elements' outer s, or in no orbital, as between the atoms. Most metals' empty p shells aren't projected on, so their neighbours' counts and shares take in part of that weight.", "The d shells of Y and Sc are wide enough to take in part of the neighbours' states, so their weight in the filled states can be too high.", "These states are calculated without spin–orbit coupling, which would split Te 5p.", "The remaining notes are on the crystal's structure and ground state.", "Without spin–orbit coupling, a narrow gap in r²SCAN+rVV10 of a compound of Sb, Te, Hg or Tl can be too wide as well as too narrow.", "With spin–orbit coupling a gap in r²SCAN+rVV10 is usually too narrow, so it needn't be nearer the real one than the gap without."], "structure": {"cell": {"a": 7.392, "b": 12.804, "c": 7.407, "beta": 109.41}, "sites": [["Li", "2a", 0, 0, 0], ["Li", "4g", 0, 0.3319, 0], ["Y", "4h", 0, 0.1665, 0.5], ["Sc", "2d", 0, 0.5, 0.5], ["Te", "4i", 0.2618, 0, 0.7502], ["Te", "8j", 0.2448, 0.339, 0.7517]], "relaxed_in": "r²SCAN+rVV10", "starting_structure": "a calculated one from the Alexandria database"}, "values": {"filled_shells": {"Y 4d": {"electrons_per_atom": 1.9, "centre_eV": null, "lower_mark_eV": null, "upper_mark_eV": -1.2}, "Sc 3d": {"electrons_per_atom": 1.6, "centre_eV": -2.11, "lower_mark_eV": null, "upper_mark_eV": -1.1}, "Te 5s": {"electrons_per_atom": 1.7, "centre_eV": -10.52, "lower_mark_eV": -11.0, "upper_mark_eV": -9.5}, "Te 5p": {"electrons_per_atom": 4.8, "centre_eV": -2.11, "lower_mark_eV": -3.5, "upper_mark_eV": -0.9}}, "shares_within_0.3_eV_of_the_valence_band_top_percent": {"Te 5p": 95, "Y 4d": 2, "Sc 3d": 1, "the rest": 2}, "shares_within_0.3_eV_of_the_conduction_band_bottom_percent": {"Y 4d": 44, "Sc 3d": 40, "Te 5p": 8, "the rest": 8}, "shares_of_the_highest_filled_state_percent": {"Te 5p": 98, "the rest": 2}, "shares_of_the_lowest_empty_state_percent": {"Y 4d": 48, "Sc 3d": 38, "Te 5p": 6, "the rest": 8}}, "ground_state": {"method": "r²SCAN+rVV10", "program": "our DFT code", "energy_above_hull_meV_per_atom": 10, "magnetic_order": "none"}, "notes_on_the_results": {"notes": ["Part of Y 4d lies far down, among the s bands, which pull its lower mark down to −9.1 eV, and can pull its centre too, which comes out at −2.78 eV, so neither is given as a value.", "Part of Sc 3d lies far down, among the s bands, which pull its lower mark down to −6.4 eV, so that isn't given as a value."]}, "run_times": {"this_property": ["Our DFT code, r²SCAN+rVV10 single point with density of states (12 atoms, 4×4×4 k-mesh, 648-point k-mesh for the density of states): 29 s on 16 vCPUs (AMD EPYC)."]}}